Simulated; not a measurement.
{"material": "amorphous B₂Ca₂O₅ on 4H-SiC", "family": "amorphous insulators on GaN and silicon carbide", "design": {"channel": "4H-SiC", "host": "B", "guest": "Ca", "share": 0.5, "nitrogen": 0}, "what": "one periodic stack of amorphous B₂Ca₂O₅ and 4H-SiC(0001), with two interfaces", "formula": "Ca26B26C120H24O77Si120", "method": "Quenched from the melt with the learned potential PET-MAD, and partly relaxed in r²SCAN with the channel's inner planes held. The barriers use this stack's line-up, HSE06 edges for the channel, and dielectric-dependent PBE0 edges for the vibrating glass. The channel is two mirrored halves, whose backs are capped with hydrogen and face each other across a gap.", "check_against_measurements": {"summary": "Barriers for holes were compared with 18 photoemission values from three groups, mostly of simple oxides on GaN. A change of insulator within one group's values was 0.63 eV off, against 1.03 eV for predicting no change, but among the metal oxides alone it was hardly better than predicting no change. Barriers for electrons failed the same check (1.6 eV off, no better than no change), and oxynitrides, the interface's own dipole and the other properties are unchecked.", "properties": {"barrier for holes": {"bar": "missed, with an error in a change of 0.63 eV, where 0.5 was allowed and predicting no change gives 1.03", "least_change_taken_as_resolved": "0.65 eV"}}, "failed": {"barrier for electrons": "an error in a change of 1.63 eV, against a bar of 0.50 and 1.60 for predicting no change"}}, "known_limit": "Against 12 measured cases on GaN and SiC, ten of this method's conduction edges were within about 0.8 eV, as often high as low. MgO's was about 3 eV too low, and that of an oxide of Al and Ti 1.5 eV too high. So a change in the barrier for electrons between insulators was no better than predicting none.", "caveats": ["By our own rule, a cell is partly crystallised if its cations' strongest Bragg peak is over half a perfect crystal's. Glassy ones have 0.15 to 0.4 of it, and some lie between.", "The hybrid's gaps of these glasses can miss those of real films by about 2 eV either way. Silica's is 9.9 eV against a measured 8.9 (Afanas'ev and Stesmans, 2000), and MgO's barriers on GaN are 2.3 eV for holes and 0.1 for electrons, against a measured 1.2 and 2.8 (Supardan and colleagues, 2019)."], "quench_ps": 13.8, "partly_crystallised": false, "strongest_bragg_peak_of_the_cations": 0.151, "barriers_ev": {"electrons": 1.155, "holes": 2.956}, "r2scan_gap_at_one_k_point_ev": 2.683, "largest_force_left_ev_angstrom": 0.353, "structure_from_learned_potential": {"lattice_angstrom": [[9.228, 5.328, 0.0], [-9.228, 5.328, 0.0], [0.0, 0.0, 49.843]], "sites_fractional": [["Si", 0.9949, 0.502, 0.5487], ["Si", 0.1672, 0.8345, 0.552], ["Si", 0.9941, 0.9974, 0.5487], ["Si", 0.169, 0.3381, 0.5484], ["Si", 0.3313, 0.6682, 0.5518], ["Si", 0.3293, 0.1667, 0.5517], ["Si", 0.4949, 0.5008, 0.5492], ["Si", 0.6714, 0.8388, 0.55], ["Si", 0.5044, 0.0057, 0.5519], ["Si", 0.6694, 0.3386, 0.5495], ["Si", 0.8326, 0.6631, 0.5493], ["Si", 0.8369, 0.1709, 0.5508], ["C", 0.1661, 0.6682, 0.538], ["C", 0.3341, 0.002, 0.5386], ["C", 0.1635, 0.1663, 0.5377], ["C", 0.3332, 0.5041, 0.5364], ["C", 0.5011, 0.8352, 0.539], ["C", 0.4978, 0.3339, 0.5383], ["C", 0.6656, 0.6677, 0.5383], ["C", 0.8325, 0.0023, 0.5363], ["C", 0.669, 0.1709, 0.5378], ["C", 0.8314, 0.5004, 0.5351], ["C", 0.9995, 0.8328, 0.5378], ["C", 0.002, 0.3374, 0.5374], ["Si", 0.1669, 0.6673, 0.4999], ["Si", 0.3336, 0.0003, 0.5003], ["Si", 0.1661, 0.1662, 0.4995], ["Si", 0.3333, 0.5012, 0.499], ["Si", 0.5, 0.8337, 0.5002], ["Si", 0.4995, 0.3329, 0.4997], ["Si", 0.6663, 0.6668, 0.4996], ["Si", 0.8327, 0.0004, 0.499], ["Si", 0.6669, 0.1672, 0.4998], ["Si", 0.833, 0.4999, 0.4984], ["Si", 0.0003, 0.833, 0.4996], ["Si", 0.0001, 0.334, 0.4994], ["C", 0.1667, 0.5, 0.4868], ["C", 0.3333, 0.8333, 0.4868], ["C", 0.1667, 1.0, 0.4868], ["C", 0.3333, 0.3333, 0.4868], ["C", 0.5, 0.6667, 0.4868], ["C", 0.5, 0.1667, 0.4868], ["C", 0.6667, 0.5, 0.4868], ["C", 0.8333, 0.8333, 0.4868], ["C", 0.6667, 1.0, 0.4868], ["C", 0.8333, 0.3333, 0.4868], ["C", 0.0, 0.6667, 0.4868], ["C", 0.0, 0.1667, 0.4868], ["Si", 0.1667, 0.5, 0.4488], ["Si", 0.3333, 0.8333, 0.4488], ["Si", 0.1667, 1.0, 0.4488], ["Si", 0.3333, 0.3333, 0.4488], ["Si", 0.5, 0.6667, 0.4488], ["Si", 0.5, 0.1667, 0.4488], ["Si", 0.6667, 0.5, 0.4488], ["Si", 0.8333, 0.8333, 0.4488], ["Si", 0.6667, 1.0, 0.4488], ["Si", 0.8333, 0.3333, 0.4488], ["Si", 0.0, 0.6667, 0.4488], ["Si", 0.0, 0.1667, 0.4488], ["C", 0.1667, 0.6667, 0.4361], ["C", 0.3333, 0.0, 0.4361], ["C", 0.1667, 0.1667, 0.4361], ["C", 0.3333, 0.5, 0.4361], ["C", 0.5, 0.8333, 0.4361], ["C", 0.5, 0.3333, 0.4361], ["C", 0.6667, 0.6667, 0.4361], ["C", 0.8333, 0.0, 0.4361], ["C", 0.6667, 0.1667, 0.4361], ["C", 0.8333, 0.5, 0.4361], ["C", 0.0, 0.8333, 0.4361], ["C", 0.0, 0.3333, 0.4361], ["Si", 0.1667, 0.6667, 0.3982], ["Si", 0.3333, 0.0, 0.3982], ["Si", 0.1667, 0.1667, 0.3982], ["Si", 0.3333, 0.5, 0.3982], ["Si", 0.5, 0.8333, 0.3982], ["Si", 0.5, 0.3333, 0.3982], ["Si", 0.6667, 0.6667, 0.3982], ["Si", 0.8333, 0.0, 0.3982], ["Si", 0.6667, 0.1667, 0.3982], ["Si", 0.8333, 0.5, 0.3982], ["Si", 0.0, 0.8333, 0.3982], ["Si", 0.0, 0.3333, 0.3982], ["C", 1.0, 0.5, 0.3857], ["C", 0.1667, 0.8333, 0.3857], ["C", 0.0, 0.0, 0.3857], ["C", 0.1667, 0.3333, 0.3857], ["C", 0.3333, 0.6667, 0.3857], ["C", 0.3333, 0.1667, 0.3857], ["C", 0.5, 0.5, 0.3857], ["C", 0.6667, 0.8333, 0.3857], ["C", 0.5, 1.0, 0.3857], ["C", 0.6667, 0.3333, 0.3857], ["C", 0.8333, 0.6667, 0.3857], ["C", 0.8333, 0.1667, 0.3857], ["Si", 1.0, 0.5, 0.3477], ["Si", 0.1667, 0.8333, 0.3477], ["Si", 0.0, 0.0, 0.3477], ["Si", 0.1667, 0.3333, 0.3477], ["Si", 0.3333, 0.6667, 0.3477], ["Si", 0.3333, 0.1667, 0.3477], ["Si", 0.5, 0.5, 0.3477], ["Si", 0.6667, 0.8333, 0.3477], ["Si", 0.5, 1.0, 0.3477], ["Si", 0.6667, 0.3333, 0.3477], ["Si", 0.8333, 0.6667, 0.3477], ["Si", 0.8333, 0.1667, 0.3477], ["C", 0.1667, 0.6667, 0.3351], ["C", 0.3333, 0.0, 0.3351], ["C", 0.1667, 0.1667, 0.3351], ["C", 0.3333, 0.5, 0.3351], ["C", 0.5, 0.8333, 0.3351], ["C", 0.5, 0.3333, 0.3351], ["C", 0.6667, 0.6667, 0.3351], ["C", 0.8333, 0.0, 0.3351], ["C", 0.6667, 0.1667, 0.3351], ["C", 0.8333, 0.5, 0.3351], ["C", 0.0, 0.8333, 0.3351], ["C", 0.0, 0.3333, 0.3351], ["H", 0.1667, 0.6667, 0.3136], ["H", 0.3333, 0.0, 0.3136], ["H", 0.1667, 0.1667, 0.3136], ["H", 0.3333, 0.5, 0.3136], ["H", 0.5, 0.8333, 0.3136], ["H", 0.5, 0.3333, 0.3136], ["H", 0.6667, 0.6667, 0.3136], ["H", 0.8333, 0.0, 0.3136], ["H", 0.6667, 0.1667, 0.3136], ["H", 0.8333, 0.5, 0.3136], ["H", 0.0, 0.8333, 0.3136], ["H", 0.0, 0.3333, 0.3136], ["Si", 0.0038, 0.5054, 0.9988], ["Si", 0.1693, 0.8354, 0.9993], ["Si", 0.9967, 0.998, 0.0024], ["Si", 0.1684, 0.3376, 0.9971], ["Si", 0.3383, 0.6719, 0.0013], ["Si", 0.3323, 0.1639, 0.9979], ["Si", 0.504, 0.498, 0.9998], ["Si", 0.6622, 0.8346, 0.0014], ["Si", 0.5012, 0.9972, 0.0013], ["Si", 0.666, 0.3382, 0.9999], ["Si", 0.8378, 0.6752, 0.0015], ["Si", 0.833, 0.1665, 0.9979], ["C", 0.1694, 0.6691, 0.0125], ["C", 0.3352, 0.0014, 0.0123], ["C", 0.1665, 0.1684, 0.0111], ["C", 0.3366, 0.501, 0.0113], ["C", 0.5006, 0.8346, 0.0151], ["C", 0.4977, 0.3313, 0.0125], ["C", 0.6667, 0.6678, 0.0125], ["C", 0.8308, 0.0006, 0.013], ["C", 0.6677, 0.1702, 0.0113], ["C", 0.8346, 0.5043, 0.0119], ["C", 0.0039, 0.8358, 0.0139], ["C", 0.0009, 0.335, 0.0111], ["Si", 0.1671, 0.6671, 0.0503], ["Si", 0.3335, 0.0003, 0.0502], ["Si", 0.167, 0.1676, 0.0498], ["Si", 0.3336, 0.4996, 0.05], ["Si", 0.4999, 0.8335, 0.0517], ["Si", 0.4991, 0.3324, 0.0504], ["Si", 0.6663, 0.6666, 0.0507], ["Si", 0.8327, 0.0006, 0.0507], ["Si", 0.6672, 0.1677, 0.05], ["Si", 0.8337, 0.5006, 0.0502], ["Si", 0.0011, 0.8336, 0.0512], ["Si", 0.0004, 0.3335, 0.0495], ["C", 0.1667, 0.5, 0.063], ["C", 0.3333, 0.8333, 0.063], ["C", 0.1667, 1.0, 0.063], ["C", 0.3333, 0.3333, 0.063], ["C", 0.5, 0.6667, 0.063], ["C", 0.5, 0.1667, 0.063], ["C", 0.6667, 0.5, 0.063], ["C", 0.8333, 0.8333, 0.063], ["C", 0.6667, 1.0, 0.063], ["C", 0.8333, 0.3333, 0.063], ["C", 0.0, 0.6667, 0.063], ["C", 0.0, 0.1667, 0.063], ["Si", 0.1667, 0.5, 0.101], ["Si", 0.3333, 0.8333, 0.101], ["Si", 0.1667, 1.0, 0.101], ["Si", 0.3333, 0.3333, 0.101], ["Si", 0.5, 0.6667, 0.101], ["Si", 0.5, 0.1667, 0.101], ["Si", 0.6667, 0.5, 0.101], ["Si", 0.8333, 0.8333, 0.101], ["Si", 0.6667, 1.0, 0.101], ["Si", 0.8333, 0.3333, 0.101], ["Si", 0.0, 0.6667, 0.101], ["Si", 0.0, 0.1667, 0.101], ["C", 0.1667, 0.6667, 0.1137], ["C", 0.3333, 0.0, 0.1137], ["C", 0.1667, 0.1667, 0.1137], ["C", 0.3333, 0.5, 0.1137], ["C", 0.5, 0.8333, 0.1137], ["C", 0.5, 0.3333, 0.1137], ["C", 0.6667, 0.6667, 0.1137], ["C", 0.8333, 0.0, 0.1137], ["C", 0.6667, 0.1667, 0.1137], ["C", 0.8333, 0.5, 0.1137], ["C", 0.0, 0.8333, 0.1137], ["C", 0.0, 0.3333, 0.1137], ["Si", 0.1667, 0.6667, 0.1516], ["Si", 0.3333, 0.0, 0.1516], ["Si", 0.1667, 0.1667, 0.1516], ["Si", 0.3333, 0.5, 0.1516], ["Si", 0.5, 0.8333, 0.1516], ["Si", 0.5, 0.3333, 0.1516], ["Si", 0.6667, 0.6667, 0.1516], ["Si", 0.8333, 0.0, 0.1516], ["Si", 0.6667, 0.1667, 0.1516], ["Si", 0.8333, 0.5, 0.1516], ["Si", 0.0, 0.8333, 0.1516], ["Si", 0.0, 0.3333, 0.1516], ["C", 1.0, 0.5, 0.1641], ["C", 0.1667, 0.8333, 0.1641], ["C", 0.0, 0.0, 0.1641], ["C", 0.1667, 0.3333, 0.1641], ["C", 0.3333, 0.6667, 0.1641], ["C", 0.3333, 0.1667, 0.1641], ["C", 0.5, 0.5, 0.1641], ["C", 0.6667, 0.8333, 0.1641], ["C", 0.5, 1.0, 0.1641], ["C", 0.6667, 0.3333, 0.1641], ["C", 0.8333, 0.6667, 0.1641], ["C", 0.8333, 0.1667, 0.1641], ["Si", 1.0, 0.5, 0.2021], ["Si", 0.1667, 0.8333, 0.2021], ["Si", 0.0, 0.0, 0.2021], ["Si", 0.1667, 0.3333, 0.2021], ["Si", 0.3333, 0.6667, 0.2021], ["Si", 0.3333, 0.1667, 0.2021], ["Si", 0.5, 0.5, 0.2021], ["Si", 0.6667, 0.8333, 0.2021], ["Si", 0.5, 1.0, 0.2021], ["Si", 0.6667, 0.3333, 0.2021], ["Si", 0.8333, 0.6667, 0.2021], ["Si", 0.8333, 0.1667, 0.2021], ["C", 0.1667, 0.6667, 0.2147], ["C", 0.3333, 0.0, 0.2147], ["C", 0.1667, 0.1667, 0.2147], ["C", 0.3333, 0.5, 0.2147], ["C", 0.5, 0.8333, 0.2147], ["C", 0.5, 0.3333, 0.2147], ["C", 0.6667, 0.6667, 0.2147], ["C", 0.8333, 0.0, 0.2147], ["C", 0.6667, 0.1667, 0.2147], ["C", 0.8333, 0.5, 0.2147], ["C", 0.0, 0.8333, 0.2147], ["C", 0.0, 0.3333, 0.2147], ["H", 0.1667, 0.6667, 0.2362], ["H", 0.3333, 0.0, 0.2362], ["H", 0.1667, 0.1667, 0.2362], ["H", 0.3333, 0.5, 0.2362], ["H", 0.5, 0.8333, 0.2362], ["H", 0.5, 0.3333, 0.2362], ["H", 0.6667, 0.6667, 0.2362], ["H", 0.8333, 0.0, 0.2362], ["H", 0.6667, 0.1667, 0.2362], ["H", 0.8333, 0.5, 0.2362], ["H", 0.0, 0.8333, 0.2362], ["H", 0.0, 0.3333, 0.2362], ["Ca", 0.812, 0.3353, 0.8533], ["O", 0.4749, 0.9344, 0.6397], ["B", 0.579, 0.3096, 0.8024], ["O", 0.8245, 0.5136, 0.7718], ["Ca", 0.0332, 0.2628, 0.7395], ["Ca", 0.1144, 0.6469, 0.6143], ["O", 0.3164, 0.1178, 0.684], ["Ca", 0.7415, 0.8456, 0.7822], ["O", 0.8851, 0.8929, 0.7467], ["O", 0.6596, 0.3599, 0.9667], ["O", 0.1934, 0.9143, 0.8612], ["Ca", 0.4951, 0.7193, 0.6173], ["O", 0.9772, 0.4205, 0.7612], ["O", 0.973, 0.9739, 0.9693], ["O", 0.1223, 0.2594, 0.7997], ["B", 0.2873, 0.2198, 0.8855], ["Ca", 0.3422, 0.0092, 0.61], ["O", 0.3262, 0.6564, 0.5844], ["O", 0.467, 0.4953, 0.5828], ["O", 0.1593, 0.0368, 0.8025], ["O", 0.8257, 0.7023, 0.7997], ["O", 0.1843, 0.8417, 0.9065], ["Ca", 0.1056, 0.481, 0.8119], ["O", 0.0098, 0.5635, 0.8434], ["B", 0.2017, 0.9425, 0.8876], ["O", 0.6177, 0.4502, 0.9257], ["O", 0.2221, 0.8482, 0.6482], ["O", 0.3741, 0.2033, 0.6389], ["Ca", 0.7203, 0.2794, 0.7533], ["O", 0.2424, 0.0852, 0.899], ["B", 0.5005, 0.8313, 0.9578], ["Ca", 0.3034, 0.0162, 0.7664], ["Ca", 0.5614, 0.4571, 0.8487], ["O", 0.8472, 0.7083, 0.9683], ["O", 0.9694, 0.9842, 0.582], ["O", 0.1307, 0.3278, 0.6968], ["B", 0.0894, 0.1052, 0.7906], ["O", 0.6371, 0.8336, 0.9686], ["O", 0.1957, 0.3538, 0.5817], ["B", 0.9697, 0.5343, 0.7719], ["O", 0.8485, 0.9837, 0.6217], ["O", 0.7091, 0.2838, 0.6404], ["O", 0.1012, 0.1052, 0.7611], ["O", 0.8384, 0.5141, 0.6201], ["B", 0.5074, 0.8687, 0.7441], ["Ca", 0.5382, 0.132, 0.6725], ["O", 0.12, 0.9241, 0.7358], ["O", 0.3695, 0.6968, 0.9687], ["O", 0.7011, 0.8536, 0.5838], ["O", 0.9767, 0.4213, 0.6407], ["O", 0.0076, 0.5201, 0.9667], ["O", 0.5854, 0.8098, 0.7443], ["O", 0.311, 0.6828, 0.6466], ["O", 0.3471, 0.2552, 0.8619], ["O", 0.9278, 0.0465, 0.8004], ["B", 0.7229, 0.4499, 0.9066], ["O", 0.1757, 0.2052, 0.6611], ["O", 0.8911, 0.8486, 0.9289], ["O", 0.6616, 0.232, 0.7108], ["O", 0.6936, 0.3715, 0.5825], ["Ca", 0.3402, 0.0946, 0.8315], ["O", 0.0187, 0.0696, 0.6983], ["O", 0.3297, 0.1552, 0.9652], ["B", 0.2962, 0.1769, 0.6619], ["Ca", 0.1831, 0.449, 0.6575], ["Ca", 0.7545, 0.9774, 0.9298], ["Ca", 0.936, 0.3433, 0.9378], ["Ca", 0.7029, 0.0946, 0.6162], ["O", 0.1795, 0.348, 0.9643], ["O", 0.6663, 0.0312, 0.6906], ["B", 0.3865, 0.8227, 0.8146], ["Ca", 0.3494, 0.9814, 0.9398], ["Ca", 0.1031, 0.9117, 0.6908], ["O", 0.9618, 0.5024, 0.5811], ["O", 0.0647, 0.3006, 0.8755], ["O", 0.7966, 0.1339, 0.7315], ["O", 0.4325, 0.9289, 0.7453], ["O", 0.6292, 0.4624, 0.8006], ["O", 0.6851, 0.428, 0.8807], ["O", 0.8534, 0.4756, 0.9161], ["O", 0.3267, 0.4462, 0.6218], ["O", 0.8521, 0.1709, 0.5825], ["O", 0.8066, 0.174, 0.8855], ["B", 0.1042, 0.1984, 0.687], ["O", 0.8267, 0.6342, 0.5817], ["B", 0.7437, 0.7089, 0.6581], ["Ca", 0.5641, 0.4041, 0.6187], ["O", 0.973, 0.1676, 0.9158], ["B", 0.1803, 0.3801, 0.8927], ["B", 0.6033, 0.4322, 0.9527], ["O", 0.5844, 0.2692, 0.8283], ["B", 0.8317, 0.5071, 0.591], ["O", 0.3308, 0.9021, 0.8078], ["B", 0.9745, 0.1894, 0.8081], ["B", 0.3372, 0.8236, 0.6468], ["B", 0.8389, 0.9437, 0.5963], ["B", 0.8432, 0.4, 0.6349], ["O", 0.8361, 0.7753, 0.6762], ["Ca", 0.3751, 0.55, 0.9363], ["O", 0.4999, 0.9645, 0.9688], ["O", 0.1683, 0.8318, 0.5845], ["Ca", 0.7799, 0.9226, 0.71], ["O", 0.909, 0.2558, 0.8187], ["O", 0.3279, 0.7038, 0.8341], ["Ca", 0.1754, 0.6713, 0.8732], ["O", 0.2085, 0.5083, 0.903], ["Ca", 0.0023, 0.6834, 0.9367], ["Ca", 0.0503, 0.7764, 0.8184], ["Ca", 0.1251, 0.1619, 0.6124], ["B", 0.7097, 0.1338, 0.7103], ["B", 0.8981, 0.8424, 0.9552], ["O", 0.5159, 0.8188, 0.8089], ["O", 0.6411, 0.6366, 0.6417], ["B", 0.3275, 0.4423, 0.595], ["O", 0.2671, 0.32, 0.9017], ["O", 0.1664, 0.8392, 0.967], ["B", 0.9403, 0.2043, 0.8912], ["O", 0.5241, 0.4889, 0.966], ["O", 0.0753, 0.6425, 0.786], ["O", 0.5216, 0.22, 0.7814], ["O", 0.5165, 0.6344, 0.8402], ["O", 0.5173, 0.0154, 0.5843], ["B", 0.4657, 0.7083, 0.8294], ["Ca", 0.1418, 0.1487, 0.9395], ["B", 0.031, 0.9665, 0.747], ["O", 0.8258, 0.1558, 0.9657], ["O", 0.5008, 0.8295, 0.9301], ["O", 0.3173, 0.1707, 0.5842], ["B", 0.7643, 0.5667, 0.7906]]}, "structure_after_r2scan": {"lattice_angstrom": [[9.228, 5.328, 0.0], [-9.228, 5.328, 0.0], [0.0, 0.0, 49.843]], "sites_fractional": [["Si", 0.9957, 0.4992, 0.5477], ["Si", 0.1664, 0.8316, 0.5517], ["Si", 0.9928, 0.9938, 0.5493], ["Si", 0.169, 0.3358, 0.5478], ["Si", 0.3305, 0.6659, 0.5513], ["Si", 0.3334, 0.1674, 0.5517], ["Si", 0.4947, 0.4983, 0.5489], ["Si", 0.6688, 0.8346, 0.5491], ["Si", 0.5019, 0.003, 0.5514], ["Si", 0.6705, 0.3359, 0.5493], ["Si", 0.8324, 0.6596, 0.5498], ["Si", 0.8382, 0.1688, 0.551], ["C", 0.166, 0.6662, 0.5375], ["C", 0.3331, 0.0004, 0.5384], ["C", 0.1634, 0.1635, 0.5383], ["C", 0.3333, 0.5021, 0.5362], ["C", 0.4998, 0.8332, 0.5386], ["C", 0.5002, 0.3336, 0.5379], ["C", 0.6657, 0.6649, 0.5383], ["C", 0.8321, 0.0001, 0.5365], ["C", 0.6696, 0.168, 0.5381], ["C", 0.8315, 0.4986, 0.5349], ["C", 0.9984, 0.8306, 0.5381], ["C", 0.0016, 0.3344, 0.537], ["Si", 0.167, 0.667, 0.4996], ["Si", 0.3334, 0.0001, 0.5002], ["Si", 0.1659, 0.1652, 0.4997], ["Si", 0.3333, 0.5009, 0.4989], ["Si", 0.4997, 0.8333, 0.5], ["Si", 0.4998, 0.3328, 0.4996], ["Si", 0.6664, 0.6661, 0.4996], ["Si", 0.8328, 0.0002, 0.4991], ["Si", 0.6673, 0.1669, 0.4999], ["Si", 0.8329, 0.4998, 0.4983], ["Si", 0.9999, 0.8325, 0.4998], ["Si", 1.0, 0.3334, 0.4992], ["C", 0.1667, 0.5, 0.4868], ["C", 0.3333, 0.8333, 0.4868], ["C", 0.1667, 1.0, 0.4868], ["C", 0.3333, 0.3333, 0.4868], ["C", 0.5, 0.6667, 0.4868], ["C", 0.5, 0.1667, 0.4868], ["C", 0.6667, 0.5, 0.4868], ["C", 0.8333, 0.8333, 0.4868], ["C", 0.6667, 1.0, 0.4868], ["C", 0.8333, 0.3333, 0.4868], ["C", 0.0, 0.6667, 0.4868], ["C", 0.0, 0.1667, 0.4868], ["Si", 0.1667, 0.5, 0.4488], ["Si", 0.3333, 0.8333, 0.4488], ["Si", 0.1667, 1.0, 0.4488], ["Si", 0.3333, 0.3333, 0.4488], ["Si", 0.5, 0.6667, 0.4488], ["Si", 0.5, 0.1667, 0.4488], ["Si", 0.6667, 0.5, 0.4488], ["Si", 0.8333, 0.8333, 0.4488], ["Si", 0.6667, 1.0, 0.4488], ["Si", 0.8333, 0.3333, 0.4488], ["Si", 0.0, 0.6667, 0.4488], ["Si", 0.0, 0.1667, 0.4488], ["C", 0.1667, 0.6667, 0.4361], ["C", 0.3333, 0.0, 0.4361], ["C", 0.1667, 0.1667, 0.4361], ["C", 0.3333, 0.5, 0.4361], ["C", 0.5, 0.8333, 0.4361], ["C", 0.5, 0.3333, 0.4361], ["C", 0.6667, 0.6667, 0.4361], ["C", 0.8333, 0.0, 0.4361], ["C", 0.6667, 0.1667, 0.4361], ["C", 0.8333, 0.5, 0.4361], ["C", 0.0, 0.8333, 0.4361], ["C", 0.0, 0.3333, 0.4361], ["Si", 0.1667, 0.6667, 0.3982], ["Si", 0.3333, 0.0, 0.3982], ["Si", 0.1667, 0.1667, 0.3982], ["Si", 0.3333, 0.5, 0.3982], ["Si", 0.5, 0.8333, 0.3982], ["Si", 0.5, 0.3333, 0.3982], ["Si", 0.6667, 0.6667, 0.3982], ["Si", 0.8333, 0.0, 0.3982], ["Si", 0.6667, 0.1667, 0.3982], ["Si", 0.8333, 0.5, 0.3982], ["Si", 0.0, 0.8333, 0.3982], ["Si", 0.0, 0.3333, 0.3982], ["C", 1.0, 0.5, 0.3857], ["C", 0.1667, 0.8333, 0.3857], ["C", 0.0, 0.0, 0.3857], ["C", 0.1667, 0.3333, 0.3857], ["C", 0.3333, 0.6667, 0.3857], ["C", 0.3333, 0.1667, 0.3857], ["C", 0.5, 0.5, 0.3857], ["C", 0.6667, 0.8333, 0.3857], ["C", 0.5, 1.0, 0.3857], ["C", 0.6667, 0.3333, 0.3857], ["C", 0.8333, 0.6667, 0.3857], ["C", 0.8333, 0.1667, 0.3857], ["Si", 1.0, 0.5, 0.3477], ["Si", 0.1667, 0.8333, 0.3477], ["Si", 0.0, 0.0, 0.3477], ["Si", 0.1667, 0.3333, 0.3477], ["Si", 0.3333, 0.6667, 0.3477], ["Si", 0.3333, 0.1667, 0.3477], ["Si", 0.5, 0.5, 0.3477], ["Si", 0.6667, 0.8333, 0.3477], ["Si", 0.5, 1.0, 0.3477], ["Si", 0.6667, 0.3333, 0.3477], ["Si", 0.8333, 0.6667, 0.3477], ["Si", 0.8333, 0.1667, 0.3477], ["C", 0.1667, 0.6667, 0.3351], ["C", 0.3333, 0.0, 0.3351], ["C", 0.1667, 0.1667, 0.3351], ["C", 0.3333, 0.5, 0.3351], ["C", 0.5, 0.8333, 0.3351], ["C", 0.5, 0.3333, 0.3351], ["C", 0.6667, 0.6667, 0.3351], ["C", 0.8333, 0.0, 0.3351], ["C", 0.6667, 0.1667, 0.3351], ["C", 0.8333, 0.5, 0.3351], ["C", 0.0, 0.8333, 0.3351], ["C", 0.0, 0.3333, 0.3351], ["H", 0.1667, 0.6667, 0.3136], ["H", 0.3333, 0.0, 0.3136], ["H", 0.1667, 0.1667, 0.3136], ["H", 0.3333, 0.5, 0.3136], ["H", 0.5, 0.8333, 0.3136], ["H", 0.5, 0.3333, 0.3136], ["H", 0.6667, 0.6667, 0.3136], ["H", 0.8333, 0.0, 0.3136], ["H", 0.6667, 0.1667, 0.3136], ["H", 0.8333, 0.5, 0.3136], ["H", 0.0, 0.8333, 0.3136], ["H", 0.0, 0.3333, 0.3136], ["Si", 0.0021, 0.5038, 0.9993], ["Si", 0.1673, 0.8333, 0.9994], ["Si", 0.9956, 0.9963, 0.0023], ["Si", 0.1684, 0.3356, 0.9972], ["Si", 0.3373, 0.6704, 0.0013], ["Si", 0.3332, 0.1614, 0.9976], ["Si", 0.5062, 0.4967, 0.9992], ["Si", 0.662, 0.8334, 0.0014], ["Si", 0.5007, 0.9959, 0.0011], ["Si", 0.6667, 0.3358, 0.0001], ["Si", 0.8368, 0.674, 0.002], ["Si", 0.8332, 0.1654, 0.9978], ["C", 0.1687, 0.6674, 0.0126], ["C", 0.3346, 0.9991, 0.0122], ["C", 0.1667, 0.1666, 0.0107], ["C", 0.3375, 0.4997, 0.0107], ["C", 0.5002, 0.8333, 0.015], ["C", 0.498, 0.3298, 0.0122], ["C", 0.6659, 0.6666, 0.0125], ["C", 0.8306, 0.9996, 0.0129], ["C", 0.6677, 0.1682, 0.0113], ["C", 0.8339, 0.5031, 0.0122], ["C", 0.0032, 0.8349, 0.0141], ["C", 0.0011, 0.334, 0.011], ["Si", 0.1671, 0.667, 0.0504], ["Si", 0.3334, 0.9999, 0.0502], ["Si", 0.1669, 0.1671, 0.0497], ["Si", 0.334, 0.4994, 0.0499], ["Si", 0.4998, 0.8334, 0.0516], ["Si", 0.499, 0.3322, 0.0502], ["Si", 0.6658, 0.6663, 0.0507], ["Si", 0.8324, 0.0003, 0.0506], ["Si", 0.667, 0.1672, 0.05], ["Si", 0.8335, 0.5005, 0.0504], ["Si", 0.001, 0.8335, 0.0512], ["Si", 0.0003, 0.3331, 0.0495], ["C", 0.1667, 0.5, 0.063], ["C", 0.3333, 0.8333, 0.063], ["C", 0.1667, 1.0, 0.063], ["C", 0.3333, 0.3333, 0.063], ["C", 0.5, 0.6667, 0.063], ["C", 0.5, 0.1667, 0.063], ["C", 0.6667, 0.5, 0.063], ["C", 0.8333, 0.8333, 0.063], ["C", 0.6667, 1.0, 0.063], ["C", 0.8333, 0.3333, 0.063], ["C", 0.0, 0.6667, 0.063], ["C", 0.0, 0.1667, 0.063], ["Si", 0.1667, 0.5, 0.101], ["Si", 0.3333, 0.8333, 0.101], ["Si", 0.1667, 1.0, 0.101], ["Si", 0.3333, 0.3333, 0.101], ["Si", 0.5, 0.6667, 0.101], ["Si", 0.5, 0.1667, 0.101], ["Si", 0.6667, 0.5, 0.101], ["Si", 0.8333, 0.8333, 0.101], ["Si", 0.6667, 1.0, 0.101], ["Si", 0.8333, 0.3333, 0.101], ["Si", 0.0, 0.6667, 0.101], ["Si", 0.0, 0.1667, 0.101], ["C", 0.1667, 0.6667, 0.1137], ["C", 0.3333, 0.0, 0.1137], ["C", 0.1667, 0.1667, 0.1137], ["C", 0.3333, 0.5, 0.1137], ["C", 0.5, 0.8333, 0.1137], ["C", 0.5, 0.3333, 0.1137], ["C", 0.6667, 0.6667, 0.1137], ["C", 0.8333, 0.0, 0.1137], ["C", 0.6667, 0.1667, 0.1137], ["C", 0.8333, 0.5, 0.1137], ["C", 0.0, 0.8333, 0.1137], ["C", 0.0, 0.3333, 0.1137], ["Si", 0.1667, 0.6667, 0.1516], ["Si", 0.3333, 0.0, 0.1516], ["Si", 0.1667, 0.1667, 0.1516], ["Si", 0.3333, 0.5, 0.1516], ["Si", 0.5, 0.8333, 0.1516], ["Si", 0.5, 0.3333, 0.1516], ["Si", 0.6667, 0.6667, 0.1516], ["Si", 0.8333, 0.0, 0.1516], ["Si", 0.6667, 0.1667, 0.1516], ["Si", 0.8333, 0.5, 0.1516], ["Si", 0.0, 0.8333, 0.1516], ["Si", 0.0, 0.3333, 0.1516], ["C", 1.0, 0.5, 0.1641], ["C", 0.1667, 0.8333, 0.1641], ["C", 0.0, 0.0, 0.1641], ["C", 0.1667, 0.3333, 0.1641], ["C", 0.3333, 0.6667, 0.1641], ["C", 0.3333, 0.1667, 0.1641], ["C", 0.5, 0.5, 0.1641], ["C", 0.6667, 0.8333, 0.1641], ["C", 0.5, 1.0, 0.1641], ["C", 0.6667, 0.3333, 0.1641], ["C", 0.8333, 0.6667, 0.1641], ["C", 0.8333, 0.1667, 0.1641], ["Si", 1.0, 0.5, 0.2021], ["Si", 0.1667, 0.8333, 0.2021], ["Si", 0.0, 0.0, 0.2021], ["Si", 0.1667, 0.3333, 0.2021], ["Si", 0.3333, 0.6667, 0.2021], ["Si", 0.3333, 0.1667, 0.2021], ["Si", 0.5, 0.5, 0.2021], ["Si", 0.6667, 0.8333, 0.2021], ["Si", 0.5, 1.0, 0.2021], ["Si", 0.6667, 0.3333, 0.2021], ["Si", 0.8333, 0.6667, 0.2021], ["Si", 0.8333, 0.1667, 0.2021], ["C", 0.1667, 0.6667, 0.2147], ["C", 0.3333, 0.0, 0.2147], ["C", 0.1667, 0.1667, 0.2147], ["C", 0.3333, 0.5, 0.2147], ["C", 0.5, 0.8333, 0.2147], ["C", 0.5, 0.3333, 0.2147], ["C", 0.6667, 0.6667, 0.2147], ["C", 0.8333, 0.0, 0.2147], ["C", 0.6667, 0.1667, 0.2147], ["C", 0.8333, 0.5, 0.2147], ["C", 0.0, 0.8333, 0.2147], ["C", 0.0, 0.3333, 0.2147], ["H", 0.1667, 0.6667, 0.2362], ["H", 0.3333, 0.0, 0.2362], ["H", 0.1667, 0.1667, 0.2362], ["H", 0.3333, 0.5, 0.2362], ["H", 0.5, 0.8333, 0.2362], ["H", 0.5, 0.3333, 0.2362], ["H", 0.6667, 0.6667, 0.2362], ["H", 0.8333, 0.0, 0.2362], ["H", 0.6667, 0.1667, 0.2362], ["H", 0.8333, 0.5, 0.2362], ["H", 0.0, 0.8333, 0.2362], ["H", 0.0, 0.3333, 0.2362], ["Ca", 0.7798, 0.2658, 0.8521], ["O", 0.4676, 0.9279, 0.6385], ["B", 0.5525, 0.248, 0.8043], ["O", 0.8017, 0.4137, 0.7784], ["Ca", 0.0182, 0.1996, 0.736], ["Ca", 0.1246, 0.6346, 0.6118], ["O", 0.3121, 0.0948, 0.6843], ["Ca", 0.7309, 0.7715, 0.7778], ["O", 0.8747, 0.835, 0.7419], ["O", 0.6643, 0.356, 0.9669], ["O", 0.1657, 0.8609, 0.8621], ["Ca", 0.4937, 0.7022, 0.6162], ["O", 0.9471, 0.3336, 0.7589], ["O", 0.9709, 0.9718, 0.9691], ["O", 0.0981, 0.1829, 0.801], ["B", 0.2698, 0.1742, 0.884], ["Ca", 0.3292, 0.0037, 0.6096], ["O", 0.3248, 0.6554, 0.584], ["O", 0.4634, 0.4898, 0.5827], ["O", 0.1283, 0.9595, 0.8009], ["O", 0.8161, 0.6328, 0.7961], ["O", 0.1659, 0.8026, 0.9079], ["Ca", 0.0909, 0.4039, 0.8197], ["O", 0.974, 0.494, 0.8438], ["B", 0.1807, 0.8973, 0.8881], ["O", 0.6593, 0.4658, 0.9261], ["O", 0.2144, 0.8292, 0.6481], ["O", 0.3982, 0.1973, 0.6416], ["Ca", 0.69, 0.1881, 0.7555], ["O", 0.2251, 0.0437, 0.8985], ["B", 0.5006, 0.8301, 0.9579], ["Ca", 0.2864, 0.9606, 0.7658], ["Ca", 0.5439, 0.4, 0.8505], ["O", 0.8429, 0.7067, 0.9689], ["O", 0.9611, 0.9763, 0.583], ["O", 0.1265, 0.2954, 0.695], ["B", 0.0643, 0.0347, 0.7895], ["O", 0.6356, 0.8314, 0.9684], ["O", 0.1922, 0.3506, 0.5812], ["B", 0.948, 0.4372, 0.7743], ["O", 0.8267, 0.9652, 0.6218], ["O", 0.7243, 0.2693, 0.6403], ["O", 0.0841, 0.0435, 0.76], ["O", 0.8516, 0.5008, 0.6202], ["B", 0.5196, 0.8389, 0.7458], ["Ca", 0.5441, 0.1218, 0.6715], ["O", 0.1152, 0.8756, 0.7328], ["O", 0.3676, 0.6954, 0.9686], ["O", 0.6922, 0.8425, 0.5831], ["O", 0.9892, 0.3924, 0.6363], ["O", 0.0027, 0.5167, 0.9672], ["O", 0.571, 0.7559, 0.7427], ["O", 0.3157, 0.6747, 0.6465], ["O", 0.3229, 0.2007, 0.8596], ["O", 0.8984, 0.9763, 0.7972], ["B", 0.7413, 0.4331, 0.9061], ["O", 0.1745, 0.1772, 0.659], ["O", 0.8849, 0.8435, 0.9291], ["O", 0.6568, 0.1855, 0.7118], ["O", 0.6973, 0.3648, 0.5823], ["Ca", 0.3091, 0.0289, 0.8307], ["O", 0.0144, 0.0381, 0.696], ["O", 0.3322, 0.1496, 0.9649], ["B", 0.3007, 0.1582, 0.6619], ["Ca", 0.1951, 0.4434, 0.659], ["Ca", 0.7537, 0.9771, 0.9294], ["Ca", 0.9771, 0.347, 0.9401], ["Ca", 0.6856, 0.0782, 0.6142], ["O", 0.1778, 0.344, 0.964], ["O", 0.6608, 0.9947, 0.687], ["B", 0.3564, 0.752, 0.8153], ["Ca", 0.3403, 0.9607, 0.9393], ["Ca", 0.1034, 0.881, 0.6865], ["O", 0.9645, 0.4958, 0.5801], ["O", 0.063, 0.2786, 0.8743], ["O", 0.7779, 0.0657, 0.7296], ["O", 0.4693, 0.9216, 0.7501], ["O", 0.6087, 0.4018, 0.8026], ["O", 0.6743, 0.3751, 0.8828], ["O", 0.8837, 0.472, 0.9112], ["O", 0.3213, 0.4326, 0.6216], ["O", 0.8592, 0.1687, 0.5831], ["O", 0.8021, 0.1236, 0.8839], ["B", 0.1022, 0.1678, 0.6846], ["O", 0.8274, 0.626, 0.5822], ["B", 0.7478, 0.6824, 0.6541], ["Ca", 0.553, 0.3815, 0.6158], ["O", 0.9811, 0.1631, 0.9159], ["B", 0.177, 0.3472, 0.893], ["B", 0.6196, 0.4359, 0.9525], ["O", 0.5576, 0.2049, 0.83], ["B", 0.8365, 0.4997, 0.5909], ["O", 0.3006, 0.8307, 0.8075], ["B", 0.9482, 0.1161, 0.8072], ["B", 0.335, 0.8133, 0.6462], ["B", 0.8266, 0.9258, 0.5963], ["B", 0.8564, 0.3823, 0.6332], ["O", 0.8429, 0.7469, 0.6719], ["Ca", 0.3836, 0.5551, 0.9371], ["O", 0.4996, 0.9629, 0.9685], ["O", 0.1656, 0.8252, 0.584], ["Ca", 0.7723, 0.8782, 0.705], ["O", 0.8835, 0.1819, 0.8187], ["O", 0.2997, 0.6386, 0.8358], ["Ca", 0.1041, 0.5985, 0.8787], ["O", 0.2019, 0.4705, 0.9053], ["Ca", 0.9847, 0.6703, 0.9386], ["Ca", 0.0341, 0.6979, 0.8162], ["Ca", 0.0526, 0.1769, 0.6122], ["B", 0.6998, 0.0844, 0.7086], ["B", 0.8938, 0.8399, 0.9554], ["O", 0.4848, 0.7474, 0.8095], ["O", 0.6394, 0.6147, 0.6388], ["B", 0.3237, 0.4269, 0.5948], ["O", 0.2624, 0.2836, 0.8995], ["O", 0.1595, 0.8342, 0.967], ["B", 0.9401, 0.1803, 0.8906], ["O", 0.5328, 0.4885, 0.9646], ["O", 0.0594, 0.5426, 0.788], ["O", 0.4881, 0.159, 0.7835], ["O", 0.4888, 0.5694, 0.8418], ["O", 0.5094, 0.0122, 0.5837], ["B", 0.4369, 0.6422, 0.8308], ["Ca", 0.1463, 0.1387, 0.9405], ["B", 0.0205, 0.9097, 0.7441], ["O", 0.831, 0.1567, 0.9654], ["O", 0.4985, 0.8254, 0.93], ["O", 0.3369, 0.181, 0.5842], ["B", 0.7473, 0.49, 0.7921]]}, "definitions": "The barrier for holes is the channel's valence edge less the insulator's, and that for electrons is the insulator's conduction edge less the channel's. By our own rule, the glass's valence edge passes over one filled level for every 20 anions, which in oxides usually puts it 0.2 to 0.7 eV under the highest, and with nitrogen can put it further. Its conduction edge passes over up to as many empty levels that are spread over fewer than ten atoms.", "run_times": ["r²SCAN and HSE06 on the channel's crystal (8 atoms): 8 s on 16 vCPUs (Intel Xeon).", "melt, quench and vibrations of the glass with PET-MAD, 6 runs (126 atoms): 2,785 to 2,914 s each on 4 vCPUs (AMD EPYC).", "r²SCAN relaxation of the glass in the DFT code, 6 runs (126 atoms): 351 to 1,269 s each on 16 vCPUs (AMD EPYC).", "levels of the glass in the DFT code, once with HSE06 and twice with dielectric-dependent PBE0, 6 runs (126 atoms): 346 to 601 s each on 16 vCPUs (AMD EPYC, Intel Xeon).", "melt and quench of the insulator on the channel with PET-MAD, 10 runs (297 atoms): 1,559 to 2,600 s each on 16 vCPUs (AMD EPYC).", "r²SCAN relaxation of the stack in the DFT code, 10 runs (393 atoms): 287 to 951 s each on 16 vCPUs (AMD EPYC, Intel Xeon)."]}